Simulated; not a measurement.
{"formula": "SrCaNi8Sn4", "space_group": "I422", "property": "orbital make-up of the electronic states", "method": {"name": "r²SCAN, with Löwdin's projections of the states", "program": "our DFT code", "known_error": "In our tests on 61 crystals, our DFT code and VASP agreed within 0.05 eV on a centre and 1 point on a share nine times in ten, but another choice of orbitals often changes a share by 10 to 60% of itself, and typically moves a centre by 0.1 eV, or by 0.3 for an early metal's d and 0.7 for a metal's p."}, "notes": ["Our DFT code projects the states on free atoms' orbitals, made orthogonal by Löwdin's method, and our own script averages over energy, so counts and shares are approximate.", "A shell's centre is the mean energy of the middle 80% of its filled states, over all its element's atoms, and its marks are the means around their 10% and 90% points. Its count includes its share of the bonds, so a formally empty shell has one too.", "Energies are from the Fermi level, and states are counted down to −12 eV, or −17 for Sn 5s and Sn 5p. A shell may have gaps between its marks, so its centre is a mean and needn't be a level. Weight in a distant band can pull a mark far out, and the centre too.", "Densities of states are of both spins, and are converged to about 5%, except beside narrow peaks and in dips. Those at the Fermi level are averaged over about 0.1 eV, so beside a steep edge they take in its tail.", "The rest of the states lies in shells that aren't named, such as most elements' outer s, or in no orbital, as between the atoms. Most metals' empty p shells aren't projected on, so their neighbours' counts and shares take in part of that weight.", "The empty d shells of Sr and Ca are projected on for the shares, and not for the counts.", "The d shells of Sr and Ca are wide enough to take in part of the neighbours' states, so their weight at the Fermi level can be too high.", "These states are calculated without spin–orbit coupling, which would split Sn 5p."], "structure": {"cell": {"a": 7.749, "c": 7.739}, "sites": [["Sr", "2a", 0, 0, 0], ["Ca", "2b", 0, 0, 0.5], ["Ni", "16k", 0.1349, 0.3606, 0.587], ["Sn", "8j", 0.3405, 0.8405, 0.25]], "relaxed_in": "r²SCAN", "starting_structure": "a calculated one from the Materials Project"}, "values": {"filled_shells": {"Ni 3d": {"electrons_per_atom": 9.0, "centre_eV": -1.68, "lower_mark_eV": -3.1, "upper_mark_eV": -0.6}, "Sn 5s": {"electrons_per_atom": 1.5, "centre_eV": -8.18, "lower_mark_eV": -9.8, "upper_mark_eV": -4.1}, "Sn 5p": {"electrons_per_atom": 3.3, "centre_eV": -3.47, "lower_mark_eV": -5.6, "upper_mark_eV": -0.9}}, "states_at_the_fermi_level_per_eV_per_atom": 0.63, "mean_states_per_eV_per_atom_in_ranges_from_the_fermi_level": {"−1.5 to 0 eV": 1.68, "−0.3 to 0 eV": 0.65, "0 to 0.3 eV": 0.53, "0 to 1.5 eV": 0.41}, "shares_at_the_fermi_level_percent": {"Ni 3d": 61, "Sn 5p": 19, "Sr 4d": 4, "Ca 3d": 3, "Sn 5s": 2, "the rest": 9}, "states_at_the_fermi_level_per_eV_per_atom_of_its_element": {"Sr 4d": 0.39, "Ca 3d": 0.3, "Ni 3d": 0.67, "Sn 5s": 0.051, "Sn 5p": 0.42}}, "ground_state": {"method": "r²SCAN", "program": "our DFT code", "energy_above_hull_meV_per_atom": 10, "magnetic_order": "none"}, "notes_on_the_results": {"notes": ["Within 1.5 eV of the Fermi level the density of states, per eV and atom and averaged over about 0.1 eV, is highest (2.75) at −1.00 eV. It stays above half of that from −1.53 to −0.43 eV, which reaches beyond those 1.5 eV. Within 1.5 eV of the Fermi level it is lowest (0.22) at +1.30 eV."]}, "run_times": {"this_property": ["Our DFT code, r²SCAN single point with density of states, 2 runs (14 atoms, 7×7×7 k-mesh, 12×12×12 k-mesh for the density of states): 68 to 70 s each on 16 vCPUs (AMD EPYC).", "Of these, the runs added for the analysis of the shells (methods run: r²SCAN) used 19 vCPU-minutes.", "Of these, the runs added for the analysis of the Fermi level (methods run: r²SCAN) used 18 vCPU-minutes.", "A calculation may also rest on runs that weren't added for it."]}}